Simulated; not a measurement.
{"formula": "NaCe4N5", "space_group": "C2/m", "property": "Bader charges", "method": {"name": "r²SCAN, with Bader's analysis of the density", "program": "our DFT code", "known_error": "In our tests on over 100 crystals, our DFT code's and VASP's mean charges of an element differed by 0.01 e in the median, and by about 0.3 e at most, in perchlorates, where our DFT code's match a calculation with all the electrons."}, "notes": ["Sites are numbered by element in the order of the structure's list, and are given only where an element's atoms differ by 0.05 e or more.", "A Bader charge is not an oxidation state: in a salt it's usually smaller, and in an alloy it also counts how the atoms share the space.", "Our own script averages the atoms' charges, and gives any maximum of the density on a bond between two like atoms of a non-metal or metalloid to those atoms.", "Electrons between the atoms, as in an electride, count as an atom's unless the density has a maximum there.", "The remaining notes are on the crystal's structure and ground state.", "r²SCAN leaves the 4f electron of trivalent Ce at the Fermi level, which can make an insulator a metal. A partly filled 4f shell has several states in r²SCAN, and a calculation can end in one that is up to 0.1 eV per atom above the lowest.", "r²SCAN can give a metal moments that are too large, or that the real one lacks, and can choose the wrong order."], "caution": "The crystal's structure or ground state is in some doubt; see the notes after the results.", "values": {"mean_charges_e": {"Na": 0.82, "Ce": 1.91, "N": -1.69}, "charges_of_unlike_sites_e": {"Ce1": 1.93, "Ce2": 1.88}, "mean_basin_volumes_Å3": {"Na": 9.1, "Ce": 17.8, "N": 16.2}}, "structure": {"cell": {"a": 11.921, "b": 3.612, "c": 8.802, "beta": 121.57}, "sites": [["Na", "2a", 0, 0, 0], ["Ce", "4i", 0.2118, 0, 0.805], ["Ce", "4i", 0.4061, 0, 0.6116], ["N", "2c", 0, 0, 0.5], ["N", "4i", 0.2075, 0, 0.3188], ["N", "4i", 0.3765, 0, 0.1174]], "relaxed_in": "r²SCAN", "starting_structure": "a calculated one from the Alexandria database"}, "ground_state": {"method": "r²SCAN", "program": "our DFT code", "energy_above_hull_meV_per_atom": 0, "magnetic_order": "ferromagnetic", "kind_of_order_is_decided_in_this_method": false}, "notes_on_the_results": {"notes": ["The remaining notes are on the crystal's structure and ground state.", "The magnetic order is undecided, since the lowest states are too close to rank with confidence."]}, "run_times": {"this_property": ["Our DFT code, r²SCAN single point with Bader charges (10 atoms, 648 k-points, spin-polarised): 65 s on 16 vCPUs (AMD EPYC)."]}}